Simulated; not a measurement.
{"material": "ZrO2 with Ca on 3.12% of the cation sites and compensating vacancies on 1.56% of the O sites, as a (001) film at +1% biaxial strain", "series": ["Fluorite oxides with 1 Ca on cation sites and 1 anion vacancy, in a cell of 32 formula units, as a (001) film at +1% strain: the host changes", "ZrO2 with 1 X on cation sites and 1 anion vacancy, in a cell of 32 formula units, as a (001) film at +1% strain: the element X changes", "ZrO2 with 1 Ca on cation sites and 1 anion vacancy, in a cell of 32 formula units, as a (001) film: the strain changes"], "method": "Plane-wave PAW DFT in our DFT code, with static nuclei, in a neutral periodic cell of 32 formula units, Zr31CaO63. Structures were searched with the learned potential PET-MAD, which also proposed the steps, and relaxed on r²SCAN+rVV10's forces at the k-point (¼, ¼, ¼). Values in r²SCAN, PBEsol and LDA are each relaxed again in that functional, on its own lattice, and HSE06's are single points on the r²SCAN+rVV10 structures. Energies, gaps and charges are taken on four k-points that include Γ, after a search for lower electronic states, which also tries spin in the main method, and in the others if the gap is narrow. A gap is between the last filled and the first empty level there, a defect's included. The smooth cutoff is centred at 570 eV, or 510 eV in HSE06. The film is a bulk cell with no surfaces, whose plane is held at this strain from the same composition's stress-free polar phase (positive is tensile). It can stretch and shear out of that plane. The polar phase's long axis is a, its polar and spacer layers alternate along b, and its polar axis is c. Space groups are those of the pure oxides. Each phase was tested for a plateau by relaxing its atoms further, towards 0.001 eV/Å, and then its cell if they moved, and any fall of over 0.5 meV per formula unit was kept. The cations are in one fixed quasi-random arrangement. Coordinations are Hoppe's effective ones, with their weighted bond lengths. PET-MAD tried each compensating vacancy or guest anion on each site in turn, separately in each stress-free phase. The search for the tetragonal phase leans against forms in which Hf and Zr lose their eighth bond, and of two searches for a sevenfold phase, one that keeps it whole is preferred to one that half collapses. Each rival phase is clamped to the same plane, in the lowest of the orientations that fit it best. The polar phase has the film's named orientation, and is listed again in its own lowest one, which is the fair match for its rivals. Lattices are in the first one's axes. The orientations that are tried follow the pure phase's shape and symmetry, so with dopants or vacancies an untried one can lie lower. The other methods keep the main one's orientations, which needn't be their lowest, as the functionals differ in how far they favour a denser one. A phase that wasn't found may last in an orientation that fits less well. Two cells' levels are lined up by the mean electrostatic potential at their O atoms. There is no vibrational, surface or interface energy.", "known_errors": ["The checks against measurements give mean differences, for r²SCAN+rVV10 unless another method is named. Our marks were set beforehand. A value's is in brackets, and changes between compositions or stresses have to be within 50% of their size, with 80% going the right way.", "The polar phase's lattice constants, against measured ones of HfO2 with Ce, Y or Zr and of ZrO2: 0.6% off on 16 values (mark 1%). This met our marks.", "The HSE06 gap, against a film of Hf0.5Zr0.5O2: 6% too high on 1 value (mark 10%). This met our marks.", "The tetragonal phase's energy over the monoclinic's at 0 K, against the heats of that change in hot HfO2 and ZrO2: 28% too high on 2 values (mark 30%); the change is 98% off. This missed our marks.", "Whether the dopants with which one lab found a high remanent polarisation (Y, La, Sr, Ba, Nd, Sm and Er) favour polar over monoclinic HfO2, at 6.25%, more than those with a low one (Al, Ga, In, Mg, Co and Ni): 42 of 42 pairs go the right way. This met our marks. The order within either group wasn't tested.", "Which way HfO2's phases move with more Y, Sr, Ba, Mg or Ce, against experiment: 5 of 6 go the right way. This met our marks. The wrong one is Mg's.", "Other dopants weren't checked, nor the effects of vacancies or strain.", "VASP's r²SCAN+rVV10 differs by 6% on 23 energies (of 36 meV per formula unit on average).", "In undoped crystals, on 33 energies (of 47 meV per formula unit on average), the differences from the RPA are 6% for r²SCAN+rVV10, 33% for r²SCAN, 13% for PBEsol, 35% for LDA and 50% for HSE06.", "A doped cell's stress-free phases are searched twice, the second time harder. So a lower form may remain.", "Another quasi-random arrangement of the dopants changed 84 energies between phases by 24% on average, and 28 meV per formula unit at most."], "doubts": ["Some of these results are doubtful; see the notes after them."], "energy_over_the_polar_phase_meV_per_formula_unit": {"monoclinic (P2₁/c)": {"r²SCAN+rVV10": -28.8, "r²SCAN": -41.1, "PBEsol": -46.1, "LDA": -35.6, "HSE06": -52.0, "methods_agree_on_the_sign": "yes"}, "antipolar orthorhombic (Pbca)": {"r²SCAN+rVV10": -16.0, "r²SCAN": -11.6, "PBEsol": -13.6, "LDA": -16.1, "HSE06": -9.3, "methods_agree_on_the_sign": "yes"}, "tetragonal (P4₂/nmc)": {"r²SCAN+rVV10": 25.7, "LDA": 20.2, "HSE06": 30.5, "methods_agree_on_the_sign": "yes among these, but there is no value in r²SCAN and PBEsol"}, "best-oriented polar": {"r²SCAN+rVV10": -5.4, "r²SCAN": -5.3, "PBEsol": -5.1, "LDA": -5.0, "HSE06": -6.0, "methods_agree_on_the_sign": "yes"}}, "lowest_of_these": {"r²SCAN+rVV10": "monoclinic", "r²SCAN": "monoclinic", "PBEsol": "monoclinic", "LDA": "monoclinic", "HSE06": "monoclinic"}, "changes": {"from": "ZrO2 with Ca on 3.12% of the cation sites and compensating vacancies on 1.56% of the O sites, as a (001) film at 0% biaxial strain", "the monoclinic (P2₁/c) phase's energy over that of the polar phase in the film's named orientation, in meV per formula unit": {"r²SCAN+rVV10": -4.7, "r²SCAN": -3.6, "PBEsol": -5.4, "LDA": -6.9, "HSE06": -4.3, "methods_agree_on_the_sign": "yes"}, "the antipolar orthorhombic (Pbca) phase's energy over that of the polar phase in the film's named orientation, in meV per formula unit": {"r²SCAN+rVV10": -5.4, "r²SCAN": -4.4, "PBEsol": -5.4, "LDA": -6.2, "HSE06": -4.7, "methods_agree_on_the_sign": "yes"}, "the tetragonal (P4₂/nmc) phase's energy over that of the polar phase in the film's named orientation, in meV per formula unit": {"r²SCAN+rVV10": 4.7, "LDA": 10.5, "HSE06": 3.8, "methods_agree_on_the_sign": "yes among these, but there is no value in r²SCAN and PBEsol"}, "the best-oriented polar phase's energy over that of the polar phase in the film's named orientation, in meV per formula unit": {"r²SCAN+rVV10": -5.4, "r²SCAN": -5.3, "PBEsol": -5.1, "LDA": -5.0, "HSE06": -6.0, "methods_agree_on_the_sign": "yes"}, "the polar phase's gap, in eV": {"r²SCAN+rVV10": -0.02, "r²SCAN": -0.02, "PBEsol": -0.01, "LDA": -0.03, "HSE06": -0.02, "methods_agree_on_the_sign": "too close to tell"}, "the polar phase's last filled and first empty levels, in eV": {"HSE06": [-0.01, -0.03]}}, "phases": {"polar orthorhombic (Pca2₁)": {"search": "PET-MAD relaxed 17 starts, of which 17 kept this phase, and r²SCAN+rVV10 refined 1.", "r²SCAN+rVV10": {"a_b_c_A": [5.326, 5.115, 5.071], "volume_per_cation_site_A3": 34.54, "by_element": {"Ca": {"coordination": 6.0, "bond_A": 2.312, "bader_charge_e": 1.58}, "Zr": {"coordination": 6.6, "bond_A": 2.149, "bader_charge_e": 2.69}, "O": {"coordination": 3.4, "bond_A": 2.151, "bader_charge_e": -1.35}}, "mean_anion_shifts_from_fluorite_A": {"tetragonal_along_a": 0.358, "polar_along_c": 0.266, "antipolar_along_c": 0.262}, "mean_stress_in_the_plane_GPa": 4.1, "rms_shift_from_the_pure_phase_A": 0.09}, "r²SCAN": {"a_b_c_A": [5.341, 5.127, 5.087]}, "PBEsol": {"a_b_c_A": [5.312, 5.105, 5.058]}, "LDA": {"a_b_c_A": [5.266, 5.07, 5.016]}, "gap_eV": {"r²SCAN+rVV10": 3.86, "r²SCAN": 3.93, "PBEsol": 3.48, "LDA": 3.43, "HSE06": 5.0}, "lowest_sites_found": [{"what": "anion vacancy", "bonded_sites": ["Ca", "Zr", "Zr"], "nearest_dopant_A": 2.1}]}, "monoclinic (P2₁/c)": {"search": "PET-MAD relaxed 22 starts, of which 22 kept this phase, and r²SCAN+rVV10 refined 4.", "r²SCAN+rVV10": {"a_b_c_A": [5.326, 5.115, 5.253], "angles_deg": [99.0, 90.0, 90.0], "volume_per_cation_site_A3": 35.34, "by_element": {"Ca": {"coordination": 5.9, "bond_A": 2.284, "bader_charge_e": 1.57}, "Zr": {"coordination": 6.7, "bond_A": 2.146, "bader_charge_e": 2.68}, "O": {"coordination": 3.4, "bond_A": 2.149, "bader_charge_e": -1.34}}, "mean_stress_in_the_plane_GPa": 2.9}, "r²SCAN": {"a_b_c_A": [5.341, 5.127, 5.287], "angles_deg": [99.2, 90.0, 90.0]}, "PBEsol": {"a_b_c_A": [5.312, 5.105, 5.259], "angles_deg": [99.4, 90.0, 90.0]}, "LDA": {"a_b_c_A": [5.266, 5.07, 5.21], "angles_deg": [99.3, 90.0, 90.0]}, "gap_eV": {"r²SCAN+rVV10": 4.12, "r²SCAN": 4.16, "PBEsol": 3.64, "LDA": 3.63, "HSE06": 5.23}, "last_filled_and_first_empty_levels'_shifts_from_the_polar_phase_eV": {"HSE06": [-0.07, 0.16]}, "lowest_sites_found": [{"what": "anion vacancy", "bonded_sites": ["Ca", "Zr", "Zr"], "nearest_dopant_A": 2.1}]}, "antipolar orthorhombic (Pbca)": {"search": "PET-MAD relaxed 18 starts, of which 18 kept this phase, and r²SCAN+rVV10 refined 2.", "r²SCAN+rVV10": {"a_b_c_A": [5.326, 5.115, 5.006], "angles_deg": [90.0, 89.8, 90.0], "volume_per_cation_site_A3": 34.09, "by_element": {"Ca": {"coordination": 6.0, "bond_A": 2.314, "bader_charge_e": 1.58}, "Zr": {"coordination": 6.7, "bond_A": 2.151, "bader_charge_e": 2.69}, "O": {"coordination": 3.4, "bond_A": 2.151, "bader_charge_e": -1.35}}, "mean_stress_in_the_plane_GPa": 2.7}, "r²SCAN": {"a_b_c_A": [5.341, 5.127, 5.018], "angles_deg": [90.0, 89.8, 90.0]}, "PBEsol": {"a_b_c_A": [5.312, 5.105, 4.995], "angles_deg": [90.0, 89.8, 90.0]}, "LDA": {"a_b_c_A": [5.266, 5.07, 4.958], "angles_deg": [90.0, 89.8, 90.0]}, "gap_eV": {"r²SCAN+rVV10": 4.11, "r²SCAN": 4.19, "PBEsol": 3.67, "LDA": 3.63, "HSE06": 5.24}, "last_filled_and_first_empty_levels'_shifts_from_the_polar_phase_eV": {"HSE06": [-0.11, 0.13]}, "lowest_sites_found": [{"what": "anion vacancy", "bonded_sites": ["Ca", "Zr", "Zr"], "nearest_dopant_A": 2.0}]}, "tetragonal (P4₂/nmc)": {"search": "PET-MAD relaxed 17 starts, of which 17 kept this phase, and r²SCAN+rVV10 refined 1.", "r²SCAN+rVV10": {"a_b_c_A": [5.326, 5.115, 5.064], "angles_deg": [89.5, 89.7, 90.0], "volume_per_cation_site_A3": 34.49, "by_element": {"Ca": {"coordination": 6.5, "bond_A": 2.339, "bader_charge_e": 1.59}, "Zr": {"coordination": 6.2, "bond_A": 2.143, "bader_charge_e": 2.69}, "O": {"coordination": 3.1, "bond_A": 2.147, "bader_charge_e": -1.35}}, "mean_stress_in_the_plane_GPa": 4.9, "rms_shift_from_the_pure_phase_A": 0.11, "share_of_Hf_and_Zr_with_eight_bonds_of_those_that_vacancies_allow": 1.0}, "LDA": {"a_b_c_A": [5.266, 5.07, 5.005], "angles_deg": [89.6, 90.0, 90.0]}, "gap_eV": {"r²SCAN+rVV10": 4.29, "LDA": 3.84, "HSE06": 5.42}, "last_filled_and_first_empty_levels'_shifts_from_the_polar_phase_eV": {"HSE06": [-0.1, 0.32]}, "lowest_sites_found": [{"what": "anion vacancy", "bonded_sites": ["Ca", "Zr", "Zr", "Zr"], "nearest_dopant_A": 2.1}]}, "best-oriented polar": {"search": "PET-MAD relaxed 18 starts, of which 18 kept this phase, and r²SCAN+rVV10 refined 2.", "r²SCAN+rVV10": {"a_b_c_A": [5.326, 5.115, 5.042], "volume_per_cation_site_A3": 34.34, "by_element": {"Ca": {"coordination": 5.9, "bond_A": 2.307, "bader_charge_e": 1.58}, "Zr": {"coordination": 6.6, "bond_A": 2.146, "bader_charge_e": 2.69}, "O": {"coordination": 3.4, "bond_A": 2.147, "bader_charge_e": -1.35}}, "mean_stress_in_the_plane_GPa": 2.2}, "r²SCAN": {"a_b_c_A": [5.341, 5.127, 5.055]}, "PBEsol": {"a_b_c_A": [5.312, 5.105, 5.029], "angles_deg": [89.9, 89.9, 90.0]}, "LDA": {"a_b_c_A": [5.266, 5.07, 4.992], "angles_deg": [89.9, 89.9, 90.0]}, "gap_eV": {"r²SCAN+rVV10": 3.9, "r²SCAN": 3.96, "PBEsol": 3.51, "LDA": 3.47, "HSE06": 5.04}, "last_filled_and_first_empty_levels'_shifts_from_the_polar_phase_eV": {"HSE06": [-0.01, 0.03]}}, "non-polar orthorhombic (Pbcn)": {"not_found": "It wasn't found without stress, so it wasn't tried as a film."}}, "r²SCAN+rVV10_structure_of_the_polar_phase": {"cell_A": [[10.651, 0.0, 0.0], [0.0, 10.231, 0.0], [-0.005, 0.012, 10.143]], "fractional_positions": {"Ca": "0.0128 0.0100 0.0059", "Zr": "0.0163 0.0085 0.4988; 0.9861 0.2413 0.2477; 0.9868 0.2416 0.7514; 0.0153 0.5115 0.0031; 0.0176 0.5036 0.4960; 0.9863 0.7422 0.2528; 0.9914 0.7327 0.7321; 0.2333 0.0089 0.2502; 0.2331 0.0086 0.7520; 0.2627 0.2401 0.9981; 0.2655 0.2404 0.4998; 0.2361 0.5089 0.2486; 0.2355 0.5058 0.7519; 0.2662 0.7453 0.9996; 0.2687 0.7443 0.5001; 0.5157 0.0103 0.9992; 0.5170 0.0097 0.4988; 0.4835 0.2425 0.2495; 0.4850 0.2413 0.7486; 0.5103 0.5044 0.0015; 0.5157 0.5075 0.5019; 0.4839 0.7428 0.2513; 0.4852 0.7433 0.7497; 0.7377 0.0129 0.2455; 0.7374 0.0108 0.7467; 0.7655 0.2432 0.9998; 0.7673 0.2422 0.4999; 0.7354 0.5052 0.2537; 0.7356 0.5081 0.7536; 0.7475 0.7383 0.0108; 0.7638 0.7436 0.5013", "O": "0.1388 0.1488 0.1305; 0.1145 0.1436 0.3766; 0.1363 0.1400 0.6232; 0.1236 0.1555 0.8703; 0.0669 0.4125 0.1789; 0.1840 0.4072 0.4268; 0.0692 0.4082 0.6760; 0.1842 0.4140 0.9320; 0.1363 0.6457 0.1242; 0.1153 0.6416 0.3752; 0.1377 0.6415 0.6228; 0.1082 0.6443 0.8729; 0.0744 0.9048 0.1976; 0.1868 0.9115 0.4367; 0.0649 0.9084 0.6822; 0.1817 0.9001 0.9206; 0.3870 0.1073 0.1240; 0.3654 0.1086 0.3752; 0.3876 0.1082 0.6245; 0.3663 0.1052 0.8751; 0.3193 0.3441 0.1779; 0.4339 0.3418 0.4299; 0.3181 0.3420 0.6787; 0.4323 0.3409 0.9262; 0.3862 0.6079 0.1267; 0.3645 0.6086 0.3758; 0.3877 0.6078 0.6260; 0.3611 0.6098 0.8756; 0.3225 0.8445 0.1767; 0.4346 0.8435 0.4270; 0.3198 0.8422 0.6781; 0.4380 0.8425 0.9280; 0.6334 0.1437 0.1234; 0.6161 0.1421 0.3729; 0.6365 0.1441 0.6233; 0.6133 0.1419 0.8740; 0.5676 0.4070 0.1787; 0.6827 0.4078 0.4294; 0.5696 0.4099 0.6815; 0.6840 0.4137 0.9309; 0.6315 0.6392 0.1317; 0.6130 0.6433 0.3796; 0.6391 0.6427 0.6300; 0.6081 0.6409 0.8798; 0.5769 0.9022 0.1707; 0.6852 0.9078 0.4239; 0.5709 0.9078 0.6752; 0.6966 0.9089 0.9248; 0.8769 0.1189 0.1298; 0.8664 0.1061 0.3764; 0.8877 0.1094 0.6239; 0.8596 0.1174 0.8700; 0.8193 0.3479 0.1764; 0.9323 0.3419 0.4255; 0.8171 0.3448 0.6760; 0.9294 0.3540 0.9223; 0.8820 0.6102 0.1243; 0.8625 0.6092 0.3757; 0.8874 0.6025 0.6233; 0.8636 0.6436 0.8754; 0.8299 0.8514 0.1609; 0.9339 0.8385 0.4327; 0.8235 0.8434 0.6804"}}, "notes_on_the_results": {"doubts": ["In r²SCAN, the tetragonal phase relaxed to a structure nearer to the monoclinic phase. It ended 0.10 Å rms from the pure monoclinic phase, with 0 atoms over 0.7 Å from its sites, and 13% of the way to the tetragonal phase.", "In PBEsol, the tetragonal phase relaxed to a structure nearer to the monoclinic phase. It ended 0.09 Å rms from the pure monoclinic phase, with 0 atoms over 0.7 Å from its sites, and 10% of the way to the tetragonal phase."]}, "run_times": ["one phase's search with PET-MAD, and its r²SCAN+rVV10 relaxations in our DFT code, 10 runs (95 atoms): 512 to 3,017 s each on 4 vCPUs (AMD EPYC).", "tighter r²SCAN+rVV10 relaxations of the phases in our DFT code, 6 runs (95 atoms): 50 to 77 s each on 8 vCPUs (AMD EPYC, Intel Xeon).", "one phase's r²SCAN+rVV10 relaxations in our DFT code as a clamped film, with starts and steps from PET-MAD, 5 runs (95 atoms): 173 to 376 s each on 8 vCPUs (AMD EPYC, Intel Xeon).", "r²SCAN+rVV10 single points in our DFT code, with a search for lower electronic states and Bader charges (95 atoms): 1,219 s on 8 vCPUs (AMD EPYC).", "the phases, bands and saddle relaxed again in r²SCAN, in our DFT code, with steps from PET-MAD (95 atoms): 8,915 s on 8 vCPUs (Intel Xeon).", "tighter r²SCAN relaxations of the phases in our DFT code (95 atoms): 569 s on 8 vCPUs (Intel Xeon).", "r²SCAN single points in our DFT code, with a search for lower electronic states (95 atoms): 1,124 s on 8 vCPUs (Intel Xeon).", "the phases, bands and saddle relaxed again in PBEsol, in our DFT code, with steps from PET-MAD (95 atoms): 1,984 s on 8 vCPUs (Intel Xeon).", "tighter PBEsol relaxations of the phases in our DFT code (95 atoms): 191 s on 8 vCPUs (Intel Xeon).", "PBEsol single points in our DFT code, with a search for lower electronic states (95 atoms): 209 s on 8 vCPUs (Intel Xeon).", "the phases, bands and saddle relaxed again in LDA, in our DFT code, with steps from PET-MAD (95 atoms): 1,139 s on 8 vCPUs (AMD EPYC).", "tighter LDA relaxations of the phases in our DFT code (95 atoms): 212 s on 8 vCPUs (Intel Xeon).", "LDA single points in our DFT code, with a search for lower electronic states (95 atoms): 192 s on 8 vCPUs (Intel Xeon).", "HSE06 single points in our DFT code, with a search for lower electronic states (95 atoms): 1,787 s on 16 vCPUs (AMD EPYC).", "HSE06 single points in our DFT code, with a search for lower electronic states (95 atoms): 12 s on one H100."]}